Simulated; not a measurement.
{"formula": "C4H16Cl2CuN4O8", "space_group": "P-1", "property": "magnetic ground state among collinear orders", "method": {"name": "r²SCAN+rVV10", "program": "dft", "known_error": "On insulators without a U in our tests, it told rightly whether a magnet has a net moment or is an antiferromagnet in 124 of 135, missed measured ordered moments by 0.4 μB on average, and gave an order to 9 of 22 that really have none. Its competing phases and elements may have used any of our builds. Put on one zero, their energies agreed within 0.13 meV per atom in nine of ten, but about one magnetic run in fifty ended in another state."}, "notes": ["The moments are spins alone, and a site's is that within a sphere whose radius is about 0.4 of its atom's shortest bond.", "A label such as N1 counts that element's sites, in the structure's order.", "Without a U, the gap in r²SCAN+rVV10 of a compound with moments on an open d shell can be several times too narrow."], "caution": "Some of these results are doubtful; see the notes after them.", "values": {"magnetic_order": "ferromagnetic", "kind_of_order_is_decided_in_this_method": false, "net_moment_μB_per_formula_unit": 1.0, "magnetisation_T": 0.038, "site_moments_μB": {"N1": 0.03, "N2": 0.03, "Cu": 0.63}, "list_of_orders": [{"order": "spins opposed in all of the Cu–Cu pairs at 5.56 Å, all at 7.62 Å and none at 7.81 Å", "energy_meV_per_magnetic_atom": -0.2}, {"order": "spins opposed in none of the Cu–Cu pairs at 5.56 Å, all at 7.62 Å and none at 7.81 Å", "energy_meV_per_magnetic_atom": -0.1}, {"order": "spins opposed in all of the Cu–Cu pairs at 5.56 Å, none at 7.62 Å and all at 7.81 Å", "energy_meV_per_magnetic_atom": -0.1}, {"order": "spins opposed in none of the Cu–Cu pairs at 5.56 Å, none at 7.62 Å and all at 7.81 Å", "energy_meV_per_magnetic_atom": -0.1}, {"order": "parallel spins", "energy_meV_per_magnetic_atom": 0}]}, "structure": {"cell": {"a": 5.561, "b": 7.616, "c": 7.812, "alpha": 74.18, "beta": 79.67, "gamma": 75.87}, "sites": [["N", "2i", 0.0999, 0.2478, 0.9034], ["N", "2i", 0.1107, 0.9546, 0.2444], ["H", "2i", -0.0372, 0.348, 0.9468], ["H", "2i", -0.0106, 0.0455, 0.31], ["H", "2i", 0.0879, 0.7416, 0.4869], ["H", "2i", 0.1378, 0.4309, 0.6439], ["H", "2i", 0.2602, 0.2521, 0.9465], ["H", "2i", 0.2701, 0.6693, 0.2983], ["H", "2i", 0.284, 0.9807, 0.2347], ["H", "2i", 0.2957, 0.1959, 0.6607], ["Cu", "1a", 0, 0, 0], ["C", "2i", 0.0992, 0.7602, 0.3426], ["C", "2i", 0.1251, 0.2862, 0.7061], ["O", "2i", 0.2535, 0.3486, 0.2543], ["O", "2i", 0.3461, 0.5751, 0.8432], ["O", "2i", 0.3927, 0.8419, 0.6097], ["O", "2i", 0.4362, 0.839, 0.9062], ["Cl", "2i", 0.4812, 0.7244, 0.775]], "relaxed_in": "r²SCAN+rVV10", "starting_structure": "a measured one from the Crystallography Open Database"}, "ground_state": {"method": "r²SCAN+rVV10", "program": "dft", "energy_above_hull_meV_per_atom": 600}, "notes_on_the_results": {"notes": ["By their coarse meshes of k-points, the list's energies can be several meV off.", "The lowest orders that were compared lie within 1 meV per magnetic atom of each other, so in this method the crystal would order only below about 10 K, if at all, unless other pairs of spins couple more strongly.", "Its volume ends 8% smaller than in the measured structure from which it began. The calculation leaves out thermal and zero-point expansion.", "The magnetic order is undecided, since the lowest states are too close to rank with confidence. One of them has opposed spins and no net moment, and the values are for another.", "No state is clearly lower than this one, of those found from nine collinear starts. The list's distances and energies, per Cu, are from rougher runs with fewer k-points, on the structure relaxed from parallel spins. With the full k-points, and relaxed only where that promised a gain, the best other state lies 0.2 meV per Cu lower. That is so slight that parallel spins are shown by convention. The gap depends on the order: in r²SCAN+rVV10 and on the same k-points, another state, with opposed spins and no net moment, has a gap that is 0.05 eV wider. The list leaves out further states, from 0.0 up."]}}